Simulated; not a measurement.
{"formula": "Zr2Al", "space_group": "P6_3/mmc", "property": "phonon-limited electrical resistivity", "method": {"name": "An attempt at harmonic phonons and their coupling to the electrons by linear response in r²SCAN, without spin–orbit coupling", "program": "dft", "known_error": "In our tests, several metals that have been made had an imaginary phonon in PBEsol, and of the 48 that didn't, three had one in r²SCAN."}, "caution": "The crystal's structure or ground state is in some doubt; see the notes after the results.", "values": {"resistivity_300K_microohm_cm": null}, "structure": {"cell": {"a": 4.899, "c": 5.937}, "sites": [["Zr", "2a", 0, 0, 0], ["Zr", "2c", "1/3", "2/3", 0.25], ["Al", "2d", "1/3", "2/3", 0.75]], "relaxed_in": "r²SCAN", "starting_structure": "a calculated one from the Materials Project"}, "ground_state": {"method": "r²SCAN", "program": "dft", "energy_above_hull_meV_per_atom": 11, "magnetic_order": "none"}, "notes_on_the_results": {"notes": ["No value is given. In r²SCAN it has an imaginary harmonic phonon, of 5.6i meV at q = (0.33, 0.33, 0) in the reciprocal axes of the cell that is given. The crystal may distort, or be held by its atoms' own motion, or the functional may be wrong. In that phonon, Zr has 71% of the atoms' mean square displacement and Al 29%. That displacement is 61% in the plane of a and b and 39% along c. Of the mean square motion between Zr and its nearest neighbours (Zr and Al), 42% is along the bonds and the rest across them.", "The remaining notes are on the crystal's structure and ground state.", "Learned potentials relaxed some other structures of this formula and put them higher, and DFT didn't calculate them, so one may still be lower."]}, "run_times": {"this_property": ["r²SCAN single point, 2 runs (6 atoms): 5 s (100 k-points) and 8 s (900 k-points) on 4 vCPUs (AMD EPYC).", "r²SCAN relaxation (6 atoms, 448 k-points, 2 steps): 8 s on 4 vCPUs (AMD EPYC).", "r²SCAN DFPT electron–phonon coupling with its ground state, Boltzmann resistivity and Eliashberg equations, stopped early after an imaginary phonon (6 atoms, 486 k-points, 18-point q-mesh): 80 s on 16 vCPUs (AMD EPYC).", "Together these used 23 vCPU-minutes."]}}